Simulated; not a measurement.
{"material": "amorphous Hf₀.₇Si₀.₃O₁.₇₁N₀.₁₉ on 4H-SiC", "family": "amorphous insulators on GaN and silicon carbide", "design": {"channel": "4H-SiC", "host": "Hf", "guest": "Si", "share": 0.3, "nitrogen": 0.1}, "what": "band alignment of amorphous Hf₀.₇Si₀.₃O₁.₇₁N₀.₁₉ on 4H-SiC(0001)", "method": "The line-up is the mean of 10 stacks in r²SCAN, and the insulator's edges are the median of 6 vibrating cells in dielectric-dependent PBE0. All were quenched with the learned potential PET-MAD. The channel's edges are HSE06's, with spin–orbit coupling. The code is our DFT code, but for the channel's lattice and spin–orbit shift and the permittivity, which are VASP's. The interfaces are abrupt, with no interlayer. A stack has a gap if r²SCAN gives it over 0.3 eV at its one k-point. The others are averaged in, and the barriers are unsound if they are the majority. The optical permittivity is from r²SCAN in VASP.", "check_against_measurements": {"summary": "Barriers for holes were compared with 18 photoemission values from three groups, mostly of simple oxides on GaN. A change of insulator within one group's values was 0.63 eV off, against 1.03 eV for predicting no change, but among the metal oxides alone it was hardly better than predicting no change. Barriers for electrons failed the same check (1.6 eV off, no better than no change), and oxynitrides, the interface's own dipole and the other properties are unchecked.", "properties": {"barrier for holes": {"bar": "missed, with an error in a change of 0.63 eV, where 0.5 was allowed and predicting no change gives 1.03", "least_change_taken_as_resolved": "0.65 eV"}}, "failed": {"barrier for electrons": "an error in a change of 1.63 eV, against a bar of 0.50 and 1.60 for predicting no change"}}, "known_limit": "Against 12 measured cases on GaN and SiC, ten of this method's conduction edges were within about 0.8 eV, as often high as low. MgO's was about 3 eV too low, and that of an oxide of Al and Ti 1.5 eV too high. So a change in the barrier for electrons between insulators was no better than predicting none.", "caveats": ["By our own rule, a cell is partly crystallised if its cations' strongest Bragg peak is over half a perfect crystal's. Glassy ones have 0.15 to 0.4 of it, and some lie between.", "The hybrid's gaps of these glasses can miss those of real films by about 2 eV either way. Silica's is 9.9 eV against a measured 8.9 (Afanas'ev and Stesmans, 2000), and MgO's barriers on GaN are 2.3 eV for holes and 0.1 for electrons, against a measured 1.2 and 2.8 (Supardan and colleagues, 2019)."], "against_photoemission": "This very pair wasn't compared. In the check's HfO₂ on 4H-SiC, the insulator's conduction edge over the channel's valence edge is 0.23 eV above one group's measured value, and the barrier for holes is 0.57 eV above one group's measured value. Nitrogen moves the valence edge, and this design may miss by another amount.", "percent_of_stacks_with_a_gap": 100.0, "channel_gap_ev": 3.137, "values": {"electron_barrier_ev": 1.218, "hole_barrier_ev": 1.775, "insulator_gap_ev": 6.13, "density_g_cm3": 6.615, "optical_permittivity": 3.489}, "standard_errors_of_sampling": {"electron_barrier_ev": 0.133, "hole_barrier_ev": 0.107, "insulator_gap_ev": 0.101, "density_g_cm3": 0.097, "optical_permittivity": 0.04}, "partly_crystallised_but_counted_with_the_rest": {"stacks": "0 of 10", "cells_of_the_glass": "0 of 6"}, "definitions": "The barrier for holes is the channel's valence edge less the insulator's, and that for electrons is the insulator's conduction edge less the channel's. By our own rule, the glass's valence edge passes over one filled level for every 20 anions, which in oxides usually puts it 0.2 to 0.7 eV under the highest, and with nitrogen can put it further. Its conduction edge passes over up to as many empty levels that are spread over fewer than ten atoms.", "run_times": ["r²SCAN and HSE06 on the channel's crystal in our DFT code (8 atoms): 8 s on 16 vCPUs (Intel Xeon).", "melt, quench and vibrations of the glass with PET-MAD, 6 runs (105 atoms): 1,782 to 2,301 s each on 4 vCPUs (AMD EPYC).", "r²SCAN relaxation of the glass in our DFT code, 6 runs (105 atoms): 285 to 646 s each on 16 vCPUs (Intel Xeon).", "levels of the glass in our DFT code, once with HSE06 and twice with dielectric-dependent PBE0, 6 runs (105 atoms): 601 to 1,326 s each on 16 vCPUs (Intel Xeon).", "melt and quench of the insulator on the channel with PET-MAD, 10 runs (278 atoms): 1,133 to 2,535 s each on 16 vCPUs (AMD EPYC).", "r²SCAN relaxation of the stack in our DFT code, 10 runs (374 atoms): 211 to 961 s each on 16 vCPUs (Intel Xeon)."]}